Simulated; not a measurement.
{"formula": "AlVTe2O8", "space_group": "P2_1/c", "property": "relaxed structure and ground state", "method": {"name": "PBEsol", "program": "VASP 6.6.1", "in_general": "The crystal is relaxed with density functional theory in VASP, a plane-wave PAW code, using PBEsol, a GGA functional, with spin. DFT starts from a learned potential's guess (PET-MAD or PET-OMat) where that lies near the starting structure, and from the starting structure too where the guess goes far. A few collinear magnetic orders are tried wherever a moment survives, and the relaxation keeps the starting symmetry unless such an order lowers it. All this is at 0 K, for perfectly ordered crystals, without zero-point energy, spin–orbit coupling, a Hubbard U or long-range dispersion forces. VASP gives the energies, forces and stresses, and our own optimiser moves the atoms and the cell, with the stress corrected for the finite cutoff."}, "values": {"volume_Å3_per_atom": 12.7, "density_g_per_cm3": 5.02, "formation_energy_eV_per_atom": -1.884, "band_gap_eV": 2.56, "least_direct_gap_eV": 2.58, "magnetic_order": "none"}, "structure": {"cell": {"a": 7.834, "b": 4.829, "c": 17.513, "beta": 113.01}, "sites": [["Al", "4e", 0.0112, 0.2413, 0.1757], ["V", "4e", 0.2774, 0.2239, 0.4279], ["Te", "4e", 0.2046, 0.6695, 0.0674], ["Te", "4e", 0.336, 0.7452, 0.7799], ["O", "4e", 0.0308, 0.0873, 0.578], ["O", "4e", 0.1001, 0.0489, 0.9027], ["O", "4e", 0.1003, 0.5571, 0.2512], ["O", "4e", 0.2214, 0.5696, 0.8611], ["O", "4e", 0.2333, 0.0619, 0.2109], ["O", "4e", 0.3375, 0.1079, 0.5327], ["O", "4e", 0.3758, 0.5934, 0.1798], ["O", "4e", 0.4521, 0.1247, 0.9172]], "relaxed_in": "PBEsol", "starting_structure": "a measured one from the Crystallography Open Database", "before_relaxation": {"space_group": "P2_1/c", "cell": {"a": 7.935, "b": 4.841, "c": 17.697, "beta": 112.86}, "sites": [["Al", "4e", 0.0121, 0.2488, 0.1756], ["V", "4e", 0.2713, 0.2241, 0.4285], ["Te", "4e", 0.2065, 0.6642, 0.0697], ["Te", "4e", 0.3295, 0.7344, 0.7791], ["O", "4e", 0.0339, 0.0806, 0.5798], ["O", "4e", 0.0967, 0.0465, 0.9007], ["O", "4e", 0.0995, 0.5707, 0.2507], ["O", "4e", 0.2224, 0.5689, 0.8616], ["O", "4e", 0.2324, 0.0759, 0.2144], ["O", "4e", 0.3317, 0.1088, 0.534], ["O", "4e", 0.3723, 0.6117, 0.1797], ["O", "4e", 0.4444, 0.1263, 0.9202]]}}, "measured": ["Measured at 298 K: a = 7.935 Å, b = 4.841 Å, c = 17.697 Å and β = 112.86° (Bae et al., Inorganic Chemistry, 2016; COD 4344686). The relaxed volume is 2.6% smaller. In the measured cell, the relaxed fractional coordinates put every atom within 0.10 Å of its measured place."], "notes_on_the_results": {"notes": ["Relaxed AlVTe₂O₈: space group P2_1/c, 48 atoms in the primitive cell, 12.70 Å³ per atom, 5.02 g/cm³", "Neighbours: Al has 6 O at 1.82 to 2.02 Å [AlO₆ octahedron, uneven bonds, angles 80 to 100°]. V has 4 O at 1.63 to 1.80 Å [VO₄ tetrahedron, uneven bonds]. Te1 has 3 O (1 at 1.90 and 2 at 1.93 Å) [TeO₃ trigonal pyramid]. Te2 has 4 O at 1.88 to 2.13 Å. O1 and O5 have 1 Te at 1.88 to 1.90 Å and 1 Al at 1.82 to 1.96 Å (Te–O–Al 132 to 135°). O2 has 1 V at 1.69 Å and 1 Al at 1.92 Å (V–O–Al 139°). O3 has 2 Al at 1.96 and 2.02 Å and 1 Te at 1.96 Å. O4 has 1 V at 1.78 Å, 1 Al at 1.91 Å and 1 Te at 2.13 Å. O6 has 1 V at 1.80 Å and 1 Te at 1.93 Å (V–O–Te 125°). O7 has 2 Te at 1.93 and 2.05 Å (121° apart). O8 has 1 V at 1.63 Å. The shortest Al–V distance is 3.26 Å and Al–Al 3.60 Å.", "The strongest bonds, judged by their lengths, form layers, and the shortest contact between those is Te–O at 2.65 Å.", "Formation energy: −1.884 eV per atom, from fcc Al (space group Fm-3m), bcc V (space group Im-3m), trigonal Te (space group P3_121) and O₂ molecules.", "Magnetism: no moments survive from a start with parallel spins.", "Band gap (PBEsol): 2.56 eV, indirect, from a point near k = (0, 0.26, 0) to the zone-boundary point k = (0.5, 0, 0). The least direct gap is 2.58 eV, at a point near k = (0.44, 0, −0.52). Here k is in the reciprocal axes of the conventional cell."]}, "run_times": {"this_calculation": ["The learned potential PET-OMat, first guess at the structure, which DFT may not use (48 atoms): 19 s on 4 vCPUs (AMD EPYC).", "VASP, PBEsol single point (48 atoms, 8 k-points, spin-polarised, light settings): 4.7 min on 32 vCPUs (Intel Xeon).", "The learned potential PET-OMat, finite-difference Hessian to precondition DFT's relaxation, 2 runs (48 atoms): 12 to 14 s each on 4 vCPUs (Intel Xeon).", "VASP, PBEsol relaxation, 2 runs (48 atoms): 14 min (8 k-points, 8 steps) and 21 min (36 k-points, 3 steps) on 32 vCPUs (AMD EPYC).", "VASP, PBEsol single point with band energies (48 atoms, 18 k-points, bands at 124 k-points): 38 min on 32 vCPUs (AMD EPYC).", "Together these used 42 vCPU-hours."]}}